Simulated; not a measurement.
{"formula": "Cu4SnP10", "space_group": "R3m", "property": "dielectric response", "method": {"name": "r²SCAN perturbation theory, at 0 K", "program": "dft", "known_error": "In our tests against measurements, in r²SCAN, electronic permittivities over 5, in transition metals' compounds, were typically 16% too high (12 crystals), and static ones under 20 in those compounds were 13% off (10, mostly measured at room temperature)."}, "notes": ["In our tests on crystals that have gaps under 1.5 eV and no Pb or Bi, the electronic permittivity was up to 40% off.", "Our six compounds of Cu had electronic permittivities 15 to 38% too high.", "The indices and the reflectance, at normal incidence, hold well below the gap and above the vibrations, and the polarisability is by Clausius and Mossotti's relation. A single permittivity is a mean over directions, and the single index and the reflectance follow from the mean electronic permittivity. The principal indices are listed lowest first, and the birefringence is their spread.", "Tensors have x along a and y in the plane of a and b, and a Born tensor is that of the atom at its site's listed position, with a row for each direction of the field. An element's sites are numbered in the structure's order.", "The listed frequencies are harmonic, at Γ and transverse, with each degenerate set given once. Stability away from Γ wasn't calculated.", "The static permittivity is for a cell that keeps its shape, so it leaves out any part from a piezoelectric strain.", "The values leave out spin–orbit coupling."], "caution": "Some of these results are doubtful; see the notes after them.", "structure": {"cell": {"a": 7.276, "c": 17.762}, "sites": [["Cu", "3a", 0, 0, 0], ["Cu", "9b", 0.1632, 0.8368, 0.2067], ["Sn", "3a", 0, 0, 0.4279], ["P", "3a", 0, 0, 0.873], ["P", "9b", 0.1631, 0.8369, 0.832], ["P", "9b", 0.1647, 0.8353, 0.7092], ["P", "9b", 0.1713, 0.8287, 0.3326]], "relaxed_in": "r²SCAN", "starting_structure": "a calculated one from the Materials Project"}, "values": {"static_permittivity": 16.0, "electronic_permittivity": 14.3, "ionic_permittivity": 1.67, "refractive_index": 3.78, "principal_refractive_indices": [3.686, 3.83, 3.83], "birefringence": 0.144, "reflectance_below_the_gap": 0.338, "electronic_polarisability_Å3_per_formula_unit": 52.9, "static_permittivity_tensor": [[16.4, 0, 0], [0, 16.4, 0], [0, 0, 15.1]], "electronic_permittivity_tensor": [[14.7, 0, 0], [0, 14.7, 0], [0, 0, 13.6]], "born_charges_e": [{"site": "Cu1", "mean": -0.45, "tensor": [[-0.5, 0, 0], [0, -0.5, 0], [0, 0, -0.35]]}, {"site": "Cu2", "mean": -0.11, "tensor": [[0.17, -0.32, -0.17], [-0.32, -0.2, 0.1], [-0.32, 0.18, -0.29]]}, {"site": "Sn", "mean": 2.7, "tensor": [[2.92, 0, 0], [0, 2.92, 0], [0, 0, 2.27]]}, {"site": "P1", "mean": 0.26, "tensor": [[0.22, 0, 0], [0, 0.22, 0], [0, 0, 0.34]]}, {"site": "P2", "mean": -0.49, "tensor": [[-0.34, -0.41, 0.07], [-0.41, -0.81, -0.04], [0, 0, -0.32]]}, {"site": "P3", "mean": -0.03, "tensor": [[0.01, 0.09, -0.11], [0.09, 0.12, 0.07], [-0.13, 0.07, -0.21]]}, {"site": "P4", "mean": -0.21, "tensor": [[-0.59, 0.42, 0.77], [0.42, -0.11, -0.44], [0.52, -0.3, 0.07]]}], "infrared_active_frequencies_cm-1": [68, 72, 85, 101, 103, 123, 133, 139, 209, 238, 263, 301, 315, 325, 338, 376, 413, 428, 437, 443, 469, 481, 491, 494], "permittivity_that_each_adds": [0.38, 0.27, 0.62, 0.07, 0.03, 0.01, 0.02, 0.03, 0.05, 0.0, 0.04, 0.04, 0.0, 0.0, 0.02, 0.07, 0.0, 0.0, 0.0, 0.0, 0.0, 0.0, 0.0, 0.0], "other_optical_frequencies_cm-1": [92, 147, 339, 466], "highest_polar_longitudinal_frequency_cm-1": 494}, "ground_state": {"method": "r²SCAN", "program": "dft", "energy_above_hull_meV_per_atom": 0, "magnetic_order": "none"}, "notes_on_the_results": {"notes": ["The k-mesh may be coarse for the vibrations. It wasn't refined further, since a small error in their forces would change the static permittivity by under 4%.", "The least direct gap is only 1.00 eV in r²SCAN, whose gaps are usually too narrow, so the electronic permittivity and the figures that grow with it may be too large. In our tests r²SCAN's ε∞ was 7% above measurement in GaAs, but 29% in Cu₂O, whose band edge has d states.", "Of the 1.67 that the ions add to the mean permittivity, 0.62 comes from the vibration at 85 cm⁻¹ (kinetic energy 39% Cu, 36% Sn and 25% P), 0.38 from that at 68 cm⁻¹ (59% Cu, 26% Sn and 15% P) and 0.27 from that at 72 cm⁻¹ (64% Cu and 29% Sn). The polar vibrations' mean frequency, weighted by what each adds and taken over inverse squares, is 84 cm⁻¹.", "The lowest optical vibration's kinetic energy is 59% Cu, 26% Sn and 15% P, and the highest one's 99% P.", "The remaining notes are on the crystal's structure and ground state.", "At its size, the gap in r²SCAN is typically 20 to 40% too narrow, by our tests, and can be under half the real one."]}, "run_times": {"this_property": ["r²SCAN DFPT Γ-point phonons, permittivity and Born charges with their ground state (15 atoms, 108 k-points, 6×6×6 k-mesh for the density and further k-points of its own for the field's response): 2.6 min on 16 vCPUs (AMD EPYC)."]}}